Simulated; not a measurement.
{"property": "core-level binding energies and their shifts (XPS)", "surface": "bare Ir(111)", "species": "GaCl3 (gallium trichloride), after a reaction on the surface. It is split into Cl2Ga (bonded to the surface's Ir) and Cl (bonded to the surface's Ir). Within the adsorbate 1 Ga–Cl bond opened.", "structure_from": "r²SCAN+rVV10 in our DFT code relaxed it, after a search with a learned potential. That search was for the whole adsorbate and met this product on the way, so other products may lie lower, and the barrier to it wasn't calculated. In that functional it lies at -2.72 eV from the clean slab and the free adsorbate.", "series": ["Core levels of the products of the adsorption of compounds of Ga on bare Ir(111), changing the ligands", "Core levels of the products of the adsorption of the compounds MCl3 on bare Ir(111), changing the central atom M", "Core levels of the products of the adsorption of GaCl3 on the close-packed faces of bare metals, changing the metal"], "slab": "The slab was cut from the bulk crystal, with 4 atomic layers. The lowest 2 are held at the bulk's places. Here its cell has 64 Ir, Ga and 3 Cl in all, on 1.02 nm², which makes 0.98 of the added species per nm².", "definition": "A binding energy is the energy that takes one electron out of that atom's core shell, with the other electrons relaxed and the nuclei held, as in the main line of an X-ray photoelectron spectrum (XPS). It counts from the Fermi level. For a shift from a gas, the clean face's work function is added. A shift is this line less the other, so that a positive one is a higher binding energy. Its initial-state part is the change in the depth of the shell's Kohn–Sham level without a hole, and its final-state part is the rest, which is negative where the hole is better screened. Satellites, multiplets and vibrations are left out.", "method": "Plane-wave PAW DFT in VASP 6.6.1, in r²SCAN, RPBE and PBEsol, all on that one structure, with a cutoff of 450 eV, real-space projectors, Gaussian smearing of 0.15 eV, a shifted 3×3 mesh, and the Coulomb kernel cut off across the vacuum. The PAW files are Ir, Ga_d and Cl_GW. Each energy is the difference of two self-consistent total energies, with and without the hole (ΔSCF). The hole is spherical and has no spin, and the rest of the core is frozen. The runs have no spin. The electron goes to the Fermi level. Our own classical correction, for a charge and its mirror image with the calculated dipole, takes out the repulsion of the hole's periodic images. Charges are Bader's, from critic2, and count the hole's own. They're only a rough guide to a shift, since a hole makes its atom's basin swell, and the border between two atoms of one element moves easily. So a species' gain of Bader electrons overstates what the hole draws from the slab, most of all where its atom is bonded to the surface. A bond here is a distance within about 0.4 Å of the sum of two covalent radii.", "scale": "The calculation gives only differences, so each functional is made to match one measured line of each element, which no shift depends on: Ga 2p3/2 at 1116.4 eV from the Fermi level in gallium (as given by the X-Ray Data Booklet); Cl 2p3/2 at 207.39 eV in HCl gas (as given by Beach, 1985); Ir 4f7/2 at 60.8 eV from the Fermi level in iridium (as given by the X-Ray Data Booklet).", "known_errors": "Our lab check was on faces of metals, clean and with atoms or small molecules. r²SCAN missed 19 measured shifts of the substrate's own top atoms by 0.07 eV on average, or 20% of their mean size (RPBE by 0.06 eV and PBEsol by 0.06 eV), and by 0.1 at most, and had the right sign in 15 of the 15 of 0.2 eV or more. It missed 34 binding energies by 0.20 eV on average, or 0.05% (RPBE by 0.26 eV and PBEsol by 0.27 eV), and by 0.7 at most. In a change of those from one species or surface to another it missed by 0.29 eV, or 23% of the changes' mean size. That met our own marks. It had no case like this one, with such a species on this sort of substrate, so these values' errors may be larger. The scale of Ga is set in a metallic crystal, and carries over to other materials less well. On such scales r²SCAN's binding energies of gases were off from measurements by -0.1 to +0.1 eV for Sn, -1.2 to -0.3 eV for Ti, -1.1 to -0.3 eV for Cr, +0.3 to +0.4 eV for Fe and +0.2 to +0.9 eV for Co (at most 0.3%), and no other element was tested. A distance between such a line and another element's has that error too, and shifts between like compounds should be surer. On the molecules by which we chose the PAW files, r²SCAN's shifts differed on average from those of all-electron PySCF, whose whole core relaxes, by 0.04 eV for Ga (2%; 4 molecules; 0.29 eV in the final-state part alone) and 0.09 eV for Cl (3%; 7 molecules; 0.03 eV in the final-state part alone). No all-electron calculation has tested the frozen core of Ir. In tests on Al, Cu or Ru, a line moved by 0.02 eV on average and 0.07 at most with the holes twice as far apart, at the same coverage (6 holes, in PBEsol); by 0.01 eV on average and 0.02 at most with a finer k-mesh (6 holes, in PBEsol); by 0.04 eV on average and 0.14 at most with a cutoff of 600 eV and exact projectors (6 holes, in r²SCAN). At the top of a tall species the holes' distance moved one by 0.11 eV. No thicker slab of a metal was tested. No shift of a surface species from a free molecule was checked against measurements, and such a one also has the error of the face's vacuum level. The lines are for this coverage, and include the field of the species in the other cells. In three PBEsol tests outside metals, a quarter of the coverage moved a line by 0.14 to 0.37 eV, or 14 to 27% of the species' change to the vacuum level. A line also depends on its structure: bonds 0.02 Å shorter moved one molecule's Hf 4f by 0.22 eV.", "substrate": {"about": "Its own lines are of a hole in a supercell of 64 atoms of the bulk crystal, at the slab's calculated lattice. The scales' crystals have lattices of their own, so even a pure metal's line can differ a little from the one that sets its scale.", "binding_energy_eV": {"Ir 4f7/2": {"r²SCAN": 60.81, "RPBE": 60.81, "PBEsol": 60.81}}, "clean_face's_work_function_eV": {"r²SCAN": 5.56, "RPBE": 5.35, "PBEsol": 5.64}, "work_function_with_the_species_in_r²SCAN_eV": 5.8}, "lines": [{"line": "Ga 2p3/2", "atom": "Ga1", "which_is": "Ga in Cl2Ga, bonded to 2 Cl, and to 2 Ir of the surface", "atoms_like_it_with_itself": 1, "bond_lengths_ang": {"Cl": [2.12, 2.38], "surface Ir": [2.48, 2.48]}, "height_over_the_clean_face's_outermost_heavy_atom_ang": 2.1, "binding_energy_eV": {"r²SCAN": 1116.51, "RPBE": 1116.48, "PBEsol": 1116.45}, "in_r²SCAN": {"bader_charge_without_and_with_the_hole_e": [1.13, 1.14], "species'_gain_of_bader_electrons_with_the_hole": 0.94, "correction_for_the_hole's_images_already_included_eV": -0.01}}, {"line": "Cl 2p3/2", "atom": "Cl2", "which_is": "Cl, bonded to 3 Ir of the surface", "atoms_like_it_with_itself": 1, "bond_lengths_ang": {"surface Ir": [2.47, 2.48, 2.49]}, "height_over_the_clean_face's_outermost_heavy_atom_ang": 1.9, "binding_energy_eV": {"r²SCAN": 198.74, "RPBE": 198.84, "PBEsol": 198.89}, "in_r²SCAN": {"bader_charge_without_and_with_the_hole_e": [-0.34, 0.02], "species'_gain_of_bader_electrons_with_the_hole": 0.67, "correction_for_the_hole's_images_already_included_eV": 0.0}}, {"line": "Cl 2p3/2", "atom": "Cl3", "which_is": "Cl in Cl2Ga, bonded to Ga, and to Ir of the surface", "atoms_like_it_with_itself": 1, "bond_lengths_ang": {"Ga": [2.38], "surface Ir": [2.44]}, "height_over_the_clean_face's_outermost_heavy_atom_ang": 2.5, "binding_energy_eV": {"r²SCAN": 197.96, "RPBE": 198.04, "PBEsol": 198.06}, "in_r²SCAN": {"bader_charge_without_and_with_the_hole_e": [-0.48, 0.01], "species'_gain_of_bader_electrons_with_the_hole": 0.65, "correction_for_the_hole's_images_already_included_eV": -0.02}}, {"line": "Cl 2p3/2", "atom": "Cl4", "which_is": "Cl in Cl2Ga, bonded to Ga", "atoms_like_it_with_itself": 1, "bond_lengths_ang": {"Ga": [2.12]}, "height_over_the_clean_face's_outermost_heavy_atom_ang": 4.0, "binding_energy_eV": {"r²SCAN": 198.02, "RPBE": 198.11, "PBEsol": 198.07}, "in_r²SCAN": {"bader_charge_without_and_with_the_hole_e": [-0.54, 0.07], "species'_gain_of_bader_electrons_with_the_hole": 0.71, "correction_for_the_hole's_images_already_included_eV": -0.13}}, {"line": "Ir 4f7/2", "atom": "Ir5", "which_is": "surface Ir bonded to 9 Ir, and to Cl of the species", "atoms_like_it_with_itself": 4, "bond_lengths_ang": {"Ir": "2.63 to 2.80", "species Cl": [2.49]}, "height_over_the_clean_face's_outermost_heavy_atom_ang": 0.0, "binding_energy_eV": {"r²SCAN": 60.47, "RPBE": 60.48, "PBEsol": 60.49}, "shifts": [{"from": "the substrate's own line", "eV": {"r²SCAN": -0.34, "RPBE": -0.33, "PBEsol": -0.32}, "initial-state_part_in_r²SCAN_eV": -0.33, "final-state_part_in_r²SCAN_eV": -0.01}], "in_r²SCAN": {"bader_charge_without_and_with_the_hole_e": [0.05, -0.1], "range_of_the_like_atoms'_initial-state_shifts_from_this_one_eV": [-0.05, 0.09], "correction_for_the_hole's_images_already_included_eV": 0.0}}, {"line": "Ir 4f7/2", "atom": "Ir6", "which_is": "surface Ir bonded to 9 Ir, and to Ga of the species", "atoms_like_it_with_itself": 2, "bond_lengths_ang": {"Ir": "2.68 to 2.79", "species Ga": [2.48]}, "height_over_the_clean_face's_outermost_heavy_atom_ang": 0.0, "binding_energy_eV": {"r²SCAN": 60.25, "RPBE": 60.26, "PBEsol": 60.27}, "shifts": [{"from": "the substrate's own line", "eV": {"r²SCAN": -0.56, "RPBE": -0.55, "PBEsol": -0.53}, "initial-state_part_in_r²SCAN_eV": -0.64, "final-state_part_in_r²SCAN_eV": 0.08}], "in_r²SCAN": {"bader_charge_without_and_with_the_hole_e": [-0.23, -0.37], "range_of_the_like_atoms'_initial-state_shifts_from_this_one_eV": [0.0, 0.07], "correction_for_the_hole's_images_already_included_eV": 0.0}}], "agreement_of_the_functionals": {"shifts_whose_sign_they_agree_on": 2, "shifts_whose_sign_they_disagree_on": 0, "their_mean_span": "0.02 eV, or 5% of the shifts' mean size"}, "clean_face's_top_atoms'_binding_energies_in_r²SCAN_eV": ["Ir bonded to 9 Ir, 0.0 Å deep: 60.34", "Ir bonded to 12 Ir, 2.2 Å deep: 60.96"], "structure": {"about": "In Å, with z along the outward normal. The atoms with lines are numbered, and the rest of the species and the slab's nearest atoms follow.", "cell_ang": [[10.844, 0.0, 0.0], [-5.422, 9.391, 0.0], [0.0, 0.0, 21.0]], "atoms": ["Ga1 0.00 0.00 0.00", "Cl2 3.45 2.72 -0.18", "Cl3 2.03 -1.17 0.43", "Cl4 -0.84 0.49 1.89", "Ir5 2.03 3.53 -2.06", "Ir6 0.70 1.19 -2.06", "Ir 2.10 -1.23 -2.01", "Ir 4.83 3.52 -2.06", "Ir 3.44 1.12 -2.08", "Ir -0.68 -1.23 -2.05", "Ir 0.74 4.26 -4.24", "Ir -0.64 1.92 -4.27", "Ir 0.71 5.86 -2.09", "Ir -0.65 3.51 -2.09", "Ir 2.07 1.92 -4.26", "Ir 0.71 -0.41 -4.23", "Ir 3.43 4.28 -4.26", "Ir -2.02 1.16 -2.08", "Ir 3.42 5.88 -2.10"]}, "run_times": ["the ground state of a slab in VASP, in PBEsol and then RPBE and then r²SCAN (68 atoms): 2,134 s on 16 vCPUs (AMD EPYC).", "a core hole of a slab in VASP, in PBEsol and then RPBE and then r²SCAN, 6 runs (68 atoms): 1,763 to 4,569 s each on 16 vCPUs (AMD EPYC, Intel Xeon)."]}